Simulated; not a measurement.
{"formula": "Ba5Al5Sn", "space_group": "P-6m2", "property": "orbital make-up of the electronic states", "method": {"name": "r²SCAN, with Löwdin's projections of the states", "program": "our DFT code", "known_error": "In our tests on 61 crystals, our DFT code and VASP agreed within 0.05 eV on a centre and 1 point on a share nine times in ten, but another choice of orbitals often changes a share by 10 to 60% of itself, and typically moves a centre by 0.1 eV, or by 0.3 for an early metal's d and 0.7 for a metal's p."}, "notes": ["Our DFT code projects the states on free atoms' orbitals, made orthogonal by Löwdin's method, and our own script averages over energy, so counts and shares are approximate.", "A shell's centre is the mean energy of the middle 80% of its filled states, over all its element's atoms, and its marks are the means around their 10% and 90% points. Its count includes its share of the bonds, so a formally empty shell has one too.", "Energies are from the Fermi level, and states are counted down to −17 eV. A shell may have gaps between its marks, so its centre is a mean and needn't be a level. Weight in a distant band can pull a mark far out, and the centre too.", "Densities of states are of both spins, and are converged to about 5%, except beside narrow peaks and in dips. Those at the Fermi level are averaged over about 0.1 eV, so beside a steep edge they take in its tail.", "The rest of the states lies in shells that aren't named, such as most elements' outer s, or in no orbital, as between the atoms. Most metals' empty p shells aren't projected on, so their neighbours' counts and shares take in part of that weight.", "The empty d shell of Ba is projected on for the shares, and not for the counts.", "The d shell of Ba is wide enough to take in part of the neighbours' states, so its weight at the Fermi level can be too high.", "These states are calculated without spin–orbit coupling, which would split Ba 5p and Sn 5p."], "structure": {"cell": {"a": 6.067, "c": 11.24}, "sites": [["Ba", "1a", 0, 0, 0], ["Ba", "2h", "1/3", "2/3", 0.3276], ["Ba", "2i", "2/3", "1/3", 0.2007], ["Al", "2g", 0, 0, 0.3257], ["Al", "3k", 0.8219, 0.1781, 0.5], ["Sn", "1c", "1/3", "2/3", 0]], "relaxed_in": "r²SCAN", "starting_structure": "a calculated one from the Materials Project"}, "values": {"filled_shells": {"Ba 5p": {"electrons_per_atom": 6.0, "centre_eV": -14.06, "lower_mark_eV": -14.6, "upper_mark_eV": -13.6}, "Al 3p": {"electrons_per_atom": 2.6, "centre_eV": -2.14, "lower_mark_eV": -6.7, "upper_mark_eV": -0.4}, "Sn 5s": {"electrons_per_atom": 1.7, "centre_eV": -6.25, "lower_mark_eV": -6.4, "upper_mark_eV": -6.0}, "Sn 5p": {"electrons_per_atom": 4.2, "centre_eV": -0.87, "lower_mark_eV": -1.6, "upper_mark_eV": -0.3}}, "states_at_the_fermi_level_per_eV_per_atom": 0.32, "mean_states_per_eV_per_atom_in_ranges_from_the_fermi_level": {"−1.5 to 0 eV": 0.79, "−0.3 to 0 eV": 0.55, "0 to 0.3 eV": 0.25, "0 to 1.5 eV": 0.54}, "shares_at_the_fermi_level_percent": {"Al 3p": 44, "Ba 5d": 39, "Sn 5p": 8, "the rest": 9}, "states_at_the_fermi_level_per_eV_per_atom_of_its_element": {"Ba 5d": 0.28, "Al 3p": 0.31, "Sn 5s": 0.003, "Sn 5p": 0.3}}, "ground_state": {"method": "r²SCAN", "program": "our DFT code", "energy_above_hull_meV_per_atom": 0, "magnetic_order": "none"}, "notes_on_the_results": {"notes": ["Within 1.5 eV of the Fermi level the density of states, per eV and atom and averaged over about 0.1 eV, is highest (1.20) at −1.05 eV. It stays above half of that from −1.48 to −0.18 eV. Within 1.5 eV of the Fermi level it is lowest (0.15) at +0.35 eV."]}, "run_times": {"this_property": ["Our DFT code, r²SCAN single point with density of states, 2 runs (11 atoms, 196 k-points, 1,014-point k-mesh for the density of states): 16 to 21 s each on 16 vCPUs (AMD EPYC).", "Of these, the runs added for the analysis of the shells used 4.3 vCPU-minutes.", "Of these, the runs added for the analysis of the Fermi level used 5.6 vCPU-minutes."]}}